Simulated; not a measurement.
{"formula": "YMgPdZn", "space_group": "F-43m", "property": "relaxed structure and formation energy", "method": {"name": "r²SCAN", "program": "dft", "known_error": "On alloys and other crystals with few anions or none in our tests, it missed measured formation enthalpies by 0.05 eV per atom and volumes by 1.5% on average. Its competing phases and elements may have used any of our builds. Put on one zero, their energies agreed within 0.13 meV per atom in nine of ten, but about one magnetic run in fifty ended in another state."}, "notes": ["A learned potential took the relaxation's first steps, and DFT finished it. No distortion of lower symmetry was looked for, except any that an order of spins or orbitals brings, so the crystal may be unstable against one.", "The hull is built from a list of measured and predicted phases of these elements, in the same method. Most of those were relaxed by a learned potential and then loosely by DFT, which in a few left the potential's cell as it was.", "In our tests the cohesive energies of 22 transition metals missed by 0.4 eV per atom on average, and a compound carries its elements' errors in proportion.", "The states at the Fermi level are averaged over about 0.1 eV.", "Our list of phases has no other structure of this formula, so none was compared."], "structure": {"cell": {"a": 6.763}, "sites": [["Y", "4a", 0, 0, 0], ["Mg", "4b", 0.5, 0.5, 0.5], ["Pd", "4c", 0.25, 0.25, 0.25], ["Zn", "4d", 0.75, 0.75, 0.75]], "relaxed_in": "r²SCAN", "before_relaxation": {"source": "a calculated one from the Alexandria database", "space_group": "F-43m", "cell": {"a": 6.807}, "sites": [["Y", "4a", 0, 0, 0], ["Mg", "4b", 0.5, 0.5, 0.5], ["Pd", "4c", 0.25, 0.25, 0.25], ["Zn", "4d", 0.75, 0.75, 0.75]]}}, "values": {"formation_energy_eV_per_atom": -0.546, "energy_above_hull_meV_per_atom": 64, "cohesive_energy_eV_per_atom": 3.4, "band_gap_eV": 0.0, "states_at_fermi_level_per_eV_per_atom": 0.56, "unenhanced_sommerfeld_coefficient_mJ_per_K2_per_mol_of_atoms": 1.31, "density_g_per_cm3": 6.12, "volume_Å3_per_atom": 19.33, "magnetic_order": "none", "dimensions_of_bonding": 3, "is_polar": false, "nearest_neighbours_Å": {"Mg–Pd": 2.93, "Y–Pd": 2.93, "Y–Zn": 2.93}, "neighbours": {"Y": "4 Pd at 2.93 Å, 4 Zn at 2.93 Å and 6 Mg at 3.38 Å", "Mg": "4 Pd at 2.93 Å, 4 Zn at 2.93 Å and 6 Y at 3.38 Å", "Pd": "4 Y at 2.93 Å, 4 Mg at 2.93 Å and 6 Zn at 3.38 Å", "Zn": "4 Y at 2.93 Å, 4 Mg at 2.93 Å and 6 Pd at 3.38 Å"}, "lowest_mixture_of_other_formulas": [{"formula": "Mg2Pd", "space_group": "Fd-3m", "share_of_atoms": 0.25, "formation_energy_eV_per_atom": -0.528, "structure_is_from": "the Materials Project"}, {"formula": "YZn2", "space_group": "Imma", "share_of_atoms": 0.25, "formation_energy_eV_per_atom": -0.453, "structure_is_by_analogy": true}, {"formula": "YMgPd", "space_group": "P-62m", "share_of_atoms": 0.25, "formation_energy_eV_per_atom": -0.688, "structure_is_from": "the Materials Project"}, {"formula": "YPdZn", "space_group": "Pnma", "share_of_atoms": 0.25, "formation_energy_eV_per_atom": -0.771, "structure_is_from": "the Materials Project"}], "energy_above_that_mixture_meV_per_atom": 64}, "notes_on_the_results": {"notes": ["The formation energy is relative to hcp Y (ferromagnetic in r²SCAN, unlike the real metal; the moments lower that metal by about 40 meV per Y atom), hcp Mg, fcc Pd (ferromagnetic in r²SCAN, unlike the real metal; the moments lower that metal by about 10 meV per Pd atom) and hcp Zn.", "No lower state came from starting with parallel or opposed spins."]}, "run_times": {"relaxation_and_ground_state": ["The learned potential PET-MAD, first guess at the structure, which DFT may not use (4 atoms): 14 s on 4 vCPUs (AMD EPYC).", "r²SCAN single point, 8 runs: from 4 s (4 atoms, 5×5×5 k-mesh, spin-polarised) to 16 s (8 atoms, 256 k-points, spin-polarised, light settings) on 4 vCPUs (AMD EPYC), summing to 65 s.", "r²SCAN relaxation, 2 runs (4 atoms, 4 steps): 10 s (8×8×8 k-mesh) and 16 s (14×14×14 k-mesh) on 4 vCPUs (AMD EPYC).", "r²SCAN single point with band energies (4 atoms, 8×8×8 k-mesh, bands at 108 k-points): 9 s on 4 vCPUs (AMD EPYC).", "Together these used 7.6 vCPU-minutes."]}}